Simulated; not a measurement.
{"formula": "LiB2N2H11", "space_group": "P2_1/c", "property": "Seebeck coefficient against doping and temperature", "of": {"carriers": "holes"}, "method": {"name": "Boltzmann equation at a constant relaxation time, on r²SCAN's bands with spin–orbit coupling and without rVV10", "program": "The DFT code and BoltzTraP2 26.3.1", "known_error": "In our only tests with gaps over 1 eV in r²SCAN, on three oxides and TiCoSb, whose gaps reach 2.2 eV, it fell short of all 14 measured coefficients, typically by a third. Our checks add no k-points between the lines that a note describes, so a value can occasionally be off by several times what they show, above all where many bands cross near an edge, as in a supercell."}, "notes": ["Each mass is that of one parabolic band with as many holes and the same conductivity or Seebeck coefficient.", "While one sign of carrier conducts, the coefficient depends on how the relaxation time changes with energy, and not on its length. The second set of values has scattering in proportion to the density of states, which in doped crystals missed measurements by more, nearly always falling short, and sometimes had the wrong sign.", "Doping only moves the Fermi level in the static crystal's bands, which is crude at 10²¹ per cm³. Phonon drag and polarons are left out, and whether the crystal can be so doped or so heated isn't calculated.", "The remaining notes are on the crystal's structure and ground state.", "The gap in r²SCAN+rVV10 is typically 20 to 30% too narrow, by our tests."], "caution": "Some of these results are doubtful; see the notes after them.", "values": {"net_doping_per_cm3": [1e+18, 1e+19, 1e+20, 1e+21], "seebeck_coefficient_microvolt_per_K": {"300 K": [742, 544, 347, 164], "600 K": [810, 612, 414, 216], "900 K": [832, 634, 435, 234]}, "seebeck_coefficient_with_scattering_by_density_of_states_microvolt_per_K": {"300 K": [715, 517, 322, 158], "600 K": [818, 619, 422, 230], "900 K": [852, 654, 455, 257]}, "seebeck_coefficient_by_axis_microvolt_per_K": {"best conducting": {"300 K": [751, 553, 356, 175], "600 K": [818, 619, 421, 222], "900 K": [836, 637, 438, 236]}, "second": {"300 K": [727, 529, 331, 138], "600 K": [791, 593, 394, 198], "900 K": [825, 627, 429, 231]}, "third": {"300 K": [680, 482, 283, 81], "600 K": [722, 523, 324, 119], "900 K": [743, 544, 345, 140]}}, "conductivity_over_relaxation_time_1e18_per_ohm_m_s": {"300 K": [0.007, 0.07, 0.69, 6.5], "600 K": [0.0066, 0.066, 0.66, 6.5], "900 K": [0.0064, 0.064, 0.64, 6.3]}, "conductivity_over_relaxation_time_by_axis_1e18_per_ohm_m_s": {"best conducting": {"300 K": [0.015, 0.15, 1.5, 15], "600 K": [0.016, 0.16, 1.6, 16], "900 K": [0.015, 0.15, 1.5, 15]}, "second": {"300 K": [0.0047, 0.047, 0.46, 4.1], "600 K": [0.0037, 0.037, 0.37, 3.5], "900 K": [0.0034, 0.034, 0.34, 3.3]}, "third": {"300 K": [0.00097, 0.0097, 0.093, 0.64], "600 K": [0.00049, 0.0049, 0.048, 0.37], "900 K": [0.00031, 0.0031, 0.03, 0.25]}}, "fermi_level_below_the_valence_band_top_eV": {"300 K": [-0.16, -0.1, -0.04, 0.03], "600 K": [-0.37, -0.25, -0.13, 0.0], "900 K": [-0.6, -0.42, -0.24, -0.05]}, "conductivity_mass_in_electron_masses": {"300 K": [4.0, 4.0, 4.1, 4.4], "600 K": [4.3, 4.3, 4.3, 4.3], "900 K": [4.4, 4.4, 4.4, 4.5]}, "seebeck_mass_in_electron_masses": {"300 K": [6.9, 6.9, 6.9, 7.0], "600 K": [5.8, 5.8, 5.8, 5.5], "900 K": [4.6, 4.6, 4.6, 4.3]}, "highest_power_factor_over_relaxation_time_1e10_W_per_m_K2_s": {"300 K": 17, "600 K": 30, "900 K": 35}, "doping_at_that_power_factor_per_cm3": {"300 K": 1e+21, "600 K": 1e+21, "900 K": 1e+21}, "seebeck_coefficient_at_that_power_factor_microvolt_per_K": {"300 K": 164, "600 K": 216, "900 K": 234}, "gap_of_these_bands_eV": 5.4}, "structure": {"cell": {"a": 6.765, "b": 14.346, "c": 5.021, "beta": 99.48}, "sites": [["Li", "4e", 0.0903, 0.0828, 0.1999], ["B", "4e", 0.0611, 0.587, 0.7746], ["B", "4e", 0.4291, 0.1445, 0.0994], ["N", "4e", 0.0038, 0.6516, 0.9945], ["N", "4e", 0.4554, 0.1237, 0.7967], ["H", "4e", 0.0828, 0.2055, 0.5883], ["H", "4e", 0.0827, 0.0367, 0.821], ["H", "4e", 0.1185, 0.6282, 0.5842], ["H", "4e", 0.129, 0.6834, 0.0942], ["H", "4e", 0.1971, 0.5344, 0.8751], ["H", "4e", 0.2746, 0.1891, 0.0933], ["H", "4e", 0.344, 0.0818, 0.7011], ["H", "4e", 0.4105, 0.5925, 0.7158], ["H", "4e", 0.419, 0.0707, 0.2159], ["H", "4e", 0.4278, 0.6893, 0.2921], ["H", "4e", 0.4528, 0.1842, 0.6884]], "relaxed_in": "r²SCAN+rVV10", "starting_structure": "a calculated one from the Materials Project"}, "ground_state": {"method": "r²SCAN+rVV10", "program": "dft", "energy_above_hull_meV_per_atom": 42, "magnetic_order": "none"}, "notes_on_the_results": {"notes": ["The bands have a gap of 5.40 eV, against a gap of 5.40 eV without spin–orbit coupling.", "The sums count the calculated bands' states within 1.2 eV of the band edges, with BoltzTraP2's limit on the Fermi function's argument (fd._FD_XMAX) set to 60. For the second set, our script finds the mean squared velocity at each energy in bins of 0.005 meV, on up to eight randomly shifted k-meshes.", "BoltzTraP2 interpolated the bands from 1,512 k-points that symmetry leaves distinct, and misses further points near the edges by about 1 meV. The crystal's lattice planes lie up to 14.3 Å apart, so each k-point near a band edge was put on a line of 16 across the zone, at right angles to those planes. As a check, the sums were repeated with lines of half as many, and with a Fourier series that is smoother from one line to the next, each time with other random shifts. That changes the given tables of Seebeck coefficients and conductivities by 5% or less, with a coefficient's size taken as at least 86 μV/K and at most 500.", "The values without an axis are for grains of all orientations side by side. In so low a symmetry the axes are the conductivity's principal ones, which are found anew at each doping and temperature. It can conduct under 5% as well along the third as it does at best, so the coefficient there is of little use.", "The highest power factor is sought among the dopings of 10¹⁷ to 10²¹ per cm³ that give the coefficient the carriers' own sign, and leave the Fermi level within 0.5 eV of the gap. At 300, 600 and 900 K it is still rising at one of those limits."]}, "run_times": {"this_property": ["r²SCAN single point, 2 runs (64 atoms): 6 s (20 k-points) and 13 s (80 k-points) on 16 vCPUs (AMD EPYC).", "r²SCAN single point with band energies, 3 runs (64 atoms, 20 k-points): from 10 s (bands at 31 k-points) to 23 s (bands at 64 k-points) on 16 vCPUs (AMD EPYC), summing to 44 s.", "r²SCAN+SOC single point with band energies, 3 runs (64 atoms, 20 k-points): from 30 s (bands at 33 k-points) to 1.7 min (bands at 155 k-points) on 16 vCPUs (AMD EPYC), summing to 3.9 min.", "r²SCAN+SOC single point with band energies, 5 runs (64 atoms, 20 k-points): from 85 s (bands at 235 k-points) to 5.4 min (bands at 236 k-points) on 16 vCPUs (Intel Xeon), summing to 18 min.", "BoltzTraP2, band interpolation and Boltzmann transport, 3 runs (64 atoms, 10 bands): from 14 s (788 irreducible k-points) to 37 s (1,512 irreducible k-points) on 4 vCPUs (AMD EPYC), summing to 80 s.", "Together these used 6.3 vCPU-hours."]}}